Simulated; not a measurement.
{"formula": "La2ZnMnO6", "space_group": "C2/m", "property": "dielectric response", "method": {"name": "r²SCAN+U (U = 1.7 eV on Mn) finite displacements for the vibrations and the Born charges, by forces and Berry phases, and HSE06 perturbation theory for the electronic permittivity, at 0 K, in its magnetic order and averaged over that order's domains", "program": "dft", "known_error": "In our tests of this method on magnetic insulators in which HSE06 gave a value, most of them with a U, the electronic permittivity was typically 5% from the measured one (12 crystals, whose mean errors reached 10%), and the static one typically 7% (15, many measured at room temperature, whose mean errors reached 21%)."}, "notes": ["Perturbation theory here doesn't take r²SCAN with spin, so the electronic permittivity is HSE06's, on the same structure.", "The indices and the reflectance, at normal incidence, hold well below the gap and above the vibrations, and the polarisability is by Clausius and Mossotti's relation. A single permittivity is a mean over directions, and the single index and the reflectance follow from the mean electronic permittivity. The principal indices are listed lowest first, and the birefringence is their spread.", "Tensors have x along a and y in the plane of a and b, and a Born tensor is that of the atom at its site's listed position, with a row for each direction of the field. An element's sites are numbered in the structure's order.", "The listed frequencies are harmonic, at Γ and transverse, with each degenerate set given once. Stability away from Γ wasn't calculated.", "The remaining notes are on the crystal's structure and ground state.", "In our tests on oxides, the gap in r²SCAN with a U missed measured ones by 0.5 eV on average, and was about as often too wide as too narrow.", "r²SCAN+U can choose the wrong magnetic order, or give one to a crystal that really has none."], "values": {"static_permittivity": 26.7, "electronic_permittivity": 5.31, "ionic_permittivity": 21.4, "refractive_index": 2.3, "principal_refractive_indices": [2.287, 2.294, 2.331], "birefringence": 0.045, "reflectance_below_the_gap": 0.156, "electronic_polarisability_Å3_per_formula_unit": 16.6, "static_permittivity_tensor": [[25.1, 0, 0.3], [0, 32.4, 0], [0.3, 0, 22.5]], "electronic_permittivity_tensor": [[5.32, 0, -0.1], [0, 5.26, 0], [-0.1, 0, 5.35]], "born_charges_e": [{"site": "La", "mean": 4.33, "tensor": [[4.28, 0, -0.07], [0, 4.25, 0], [-0.51, 0, 4.47]]}, {"site": "Zn", "mean": 2.86, "tensor": [[2.84, 0, -0.19], [0, 2.82, 0], [0.15, 0, 2.94]]}, {"site": "Mn", "mean": 3.96, "tensor": [[4.13, 0, -0.01], [0, 3.84, 0], [-0.03, 0, 3.9]]}, {"site": "O1", "mean": -2.6, "tensor": [[-2.58, 0, -0.61], [0, -1.97, 0], [-0.41, 0, -3.24]]}, {"site": "O2", "mean": -2.57, "tensor": [[-2.59, 0.47, 0.39], [0.59, -2.81, -0.25], [0.43, -0.33, -2.32]]}], "infrared_active_frequencies_cm-1": [135, 157, 172, 211, 218, 239, 257, 294, 376, 399, 407, 423, 550, 555, 587], "permittivity_that_each_adds": [5.89, 2.46, 1.52, 1.73, 3.04, 2.87, 0.44, 0.02, 0.14, 0.43, 0.62, 0.96, 0.43, 0.52, 0.3], "other_optical_frequencies_cm-1": [78, 94, 136, 149, 154, 272, 392, 412, 439, 495, 502, 688], "highest_polar_longitudinal_frequency_cm-1": 698}, "structure": {"cell": {"a": 9.515, "b": 5.475, "c": 5.561, "beta": 125.34}, "sites": [["La", "4i", 0.2497, 0, 0.7436], ["Zn", "2a", 0, 0, 0], ["Mn", "2d", 0, 0.5, 0.5], ["O", "4i", 0.2608, 0, 0.185], ["O", "8j", 0.0417, 0.2579, 0.3035]], "relaxed_in": "r²SCAN+U (U = 1.7 eV on Mn)", "starting_structure": "a calculated one from the Alexandria database"}, "ground_state": {"method": "r²SCAN+U", "program": "dft", "energy_above_hull_meV_per_atom": 0, "magnetic_order": "antiferromagnetic"}, "notes_on_the_results": {"notes": ["Of the 21.4 that the ions add to the mean permittivity, 5.89 comes from the vibration at 135 cm⁻¹ (kinetic energy 41% La, 38% O, 11% Mn and 10% Zn), 3.04 from that at 218 cm⁻¹ (57% Zn and 35% O) and 2.87 from that at 239 cm⁻¹ (51% Zn, 35% O and 12% Mn). The polar vibrations' mean frequency, weighted by what each adds and taken over inverse squares, is 182 cm⁻¹.", "The lowest optical vibration's kinetic energy is 100% O, and the highest one's 100% O.", "The structure's symmetry forbids piezoelectricity.", "For comparison, the crystal was relaxed again and calculated wholly in PBEsol, with a U of 3.9 eV on Mn. Its volume there is 1.4% smaller. Its gap on the k-mesh is then 1.90 eV. That gives a mean electronic permittivity of 6.66 and a static one of 27.6, with the lowest vibration at 90 cm⁻¹. That relaxation, and any run in PBEsol with phonons or Berry phases, count in this record's times, but not in its values."]}, "run_times": {"this_property": ["r²SCAN+U finite-difference Γ-point phonons with their ground state (20 atoms, 75 k-points, spin-polarised): 6.5 min on 16 vCPUs (AMD EPYC).", "r²SCAN+U single point with Berry-phase polarisation, 31 runs (20 atoms, 108 k-points, spin-polarised): 15 to 36 s each on 16 vCPUs (AMD EPYC), summing to 15 min.", "HSE06 single point (20 atoms, 24 k-points, spin-polarised): 41 s on 16 vCPUs (AMD EPYC).", "HSE06 DFPT permittivity and Born charges with their ground state (20 atoms, 24 k-points, further k-points of its own for the field's response, spin-polarised): 4.3 min on 32 vCPUs (AMD EPYC).", "PBEsol+U single point (20 atoms, 48 k-points, spin-polarised): 19 s on 4 vCPUs (AMD EPYC).", "PBEsol+U single point (20 atoms, 196 k-points, spin-polarised): 22 s on 16 vCPUs (AMD EPYC).", "PBEsol+U relaxation (20 atoms, 48 k-points, spin-polarised, 6 steps): 15 s on 16 vCPUs (AMD EPYC).", "PBEsol+U single point with band energies, 3 runs (20 atoms, 196 k-points, spin-polarised): from 15 s (bands at 15 k-points) to 30 s (bands at 134 k-points) on 16 vCPUs (AMD EPYC), summing to 68 s.", "PBEsol+U DFPT Γ-point phonons, permittivity and Born charges with their ground state (20 atoms, 75 k-points, further k-points of its own for the field's response, spin-polarised): 2.4 min on 16 vCPUs (AMD EPYC).", "Together these used 9.4 vCPU-hours."]}}